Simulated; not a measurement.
{"formula": "Y2MgGeO6", "space_group": "R-3", "property": "band gap under pressure", "method": {"name": "r²SCAN, from cells of slightly less and more volume with the shape and atoms relaxed, at 0 K", "program": "dft", "known_error": "In our tests of r²SCAN on nine mostly stiff crystals without moments, the gap's dE/d ln V was on average 1.0 eV from the measured one and its dE/dP 7 meV per GPa, though a soft crystal's error per GPa can be many times that."}, "notes": ["The remaining notes are on the crystal's structure and ground state.", "The gap in r²SCAN is typically 20 to 30% too narrow, by our tests."], "caution": "Some of these results are doubtful; see the notes after them.", "values": {"gap_slope_with_pressure_meV_per_GPa": null, "gap_slope_with_log_volume_eV": null, "least_direct_gap_slope_with_log_volume_eV": null, "hydrostatic_bulk_modulus_GPa": 153}, "structure": {"cell": {"a": 5.422, "c": 12.884}, "sites": [["Y", "6c", 0, 0, 0.2582], ["Mg", "3a", 0, 0, 0], ["Ge", "3b", 0, 0, 0.5], ["O", "18f", 0.0208, 0.4204, 0.2502]], "relaxed_in": "r²SCAN", "starting_structure": "a calculated one from the Alexandria database"}, "ground_state": {"method": "r²SCAN", "program": "dft", "energy_above_hull_meV_per_atom": 52, "band_gap_eV": 5.78, "magnetic_order": "none"}, "notes_on_the_results": {"notes": ["With 2% less and more volume (steps of 0.02 in ln V), and the shape and atoms relaxed, the pressure changes by +3.26 and −2.85 GPa, which is a bulk modulus of 153 GPa. Each 1% of volume changes a by 0.29% and c by 0.42%.", "The r²SCAN gap changes by +14 meV when squeezed and by −146 meV when stretched. Those make no single slope. The squeezed side alone gives a dE/d ln V of −0.72 eV and the stretched side −7.30, and neither counts as a result.", "The least direct gap changes by +14 meV when squeezed and by −135 meV when stretched. Those make no single slope. The squeezed side alone gives a dE/d ln V of −0.72 eV and the stretched side −6.75, and neither counts as a result.", "Its elastic constants didn't settle whether the structure is mechanically stable, and these results are for it with its symmetry kept.", "The remaining notes are on the crystal's structure and ground state.", "The crystal lies 52 meV per atom above another structure of this formula, one from our own calculations in space group P2_1/c."]}, "run_times": {"this_property": ["r²SCAN relaxation in a fixed cell, 5 runs (10 atoms, 7×7×7 k-mesh): from 5 s (1 step) to 10 s (4 steps) on 16 vCPUs (AMD EPYC), summing to 36 s.", "r²SCAN single point with band energies, 3 runs (10 atoms, 98 k-points, bands at 46 k-points): 9 s each on 4 vCPUs (AMD EPYC), summing to 27 s.", "Together these used 11 vCPU-minutes."]}}